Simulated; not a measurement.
{"formula": "K3As", "space_group": "P6_3/mmc", "property": "refractive index and optical absorption", "method": {"name": "r²SCAN+rVV10 by independent particles, moved to HSE06's gap, without excitons, local fields, phonons or spin–orbit coupling", "program": "dft", "known_error": "In our tests on 54 crystals with direct gaps over 1.2 eV, it missed the refractive index measured below the gap by 3% on average, while Abbe numbers were about a quarter too high, and absorption near the edge was often only half the measured."}, "caution": "The crystal's structure or ground state is in some doubt; see the notes after the results.", "structure": {"cell": {"a": 5.748, "c": 10.164}, "sites": [["K", "2b", 0, 0, 0.25], ["K", "4f", "1/3", "2/3", 0.5816], ["As", "2c", "1/3", "2/3", 0.25]], "relaxed_in": "r²SCAN+rVV10", "starting_structure": "a measured one from the Crystallography Open Database"}, "values": {"refractive_index_at_long_wavelengths": 2.55, "electronic_permittivity": 6.5, "refractive_index_at_589_nm": 3.24, "refractive_index_at_589_nm_by_polarisation": {"across c": 3.21, "along c": 3.3}, "birefringence_at_long_wavelengths": 0.189, "birefringence_at_589_nm": 0.089, "abbe_number": null, "onset_of_direct_absorption_at_1_per_μm_eV": 0.87, "onset_above_band_gap_eV": 0.13, "onset_of_direct_absorption_at_10_per_μm_eV": 1.86, "direct_absorption_at_589_nm_per_μm": 15, "efficiency_of_an_ideal_solar_cell_0.5_μm_thick_by_direct_absorption_percent": 22.2}, "ground_state": {"method": "r²SCAN+rVV10", "program": "dft", "energy_above_hull_meV_per_atom": 0, "magnetic_order": "none"}, "notes_on_the_results": {"notes": ["Every transition is moved up by 0.21 eV, which makes the least direct gap 0.79 eV, as in HSE06. The band gap in HSE06 is 0.74 eV, and without phonons nothing is absorbed between the two.", "The transition across r²SCAN+rVV10's least direct gap, at Γ, is allowed: its Kane energy 2|p|²/m is 1.42 eV, as a mean over polarisations (0.00 across c and 4.3 along c). That is summed over the 3 transitions within about 0.03 eV of the lowest. Another strong transition lies only 0.15 eV higher, and isn't counted.", "Some polarisation reaches 1 per μm at 0.80 eV, and at 0.95 eV all of them do, a spread of 0.15 eV. By axis, it is first reached at 0.95 eV across c and 0.80 eV along c.", "Up to 8 eV, the mean ε₂, smoothed, has 5 peaks, of which the lowest in energy and the most prominent are 7.9 at 2.3 eV, 5.5 at 3.1 eV, 6.5 at 4.2 eV and 2.4 at 7.4 eV.", "Light of 589 nm lies above the direct gap, so the index there is the real part of a complex one, which we haven't tested and which can change fast with the wavelength. The mean index doesn't rise from 656 nm to 486, where it is 2.81 and 2.05, so it has no Abbe number.", "Sunlight (AM1.5G) offers 58.5 mA/cm² above the band gap of 0.74 eV, of which a film 500 nm thick on a mirror, with no reflection at its front, absorbs 52.7. With only the radiative loss of a perfect absorber with that gap, a film's efficiency would be 22.2%.", "The onsets share the error of HSE06's gap. In our tests on 27 semiconductors to which it gave under 1 eV, HSE06 missed the measured gap by 0.2 eV on average.", "The remaining notes are on the crystal's structure and ground state.", "At its size, the gap in r²SCAN+rVV10 is typically 20 to 40% too narrow, by our tests, and can be under half the real one."]}, "run_times": {"this_property": ["HSE06 single point with band energies (8 atoms, 75 k-points, bands at 6 k-points): 24 s on 16 vCPUs (Intel Xeon).", "r²SCAN+rVV10 single point with independent-particle optics, 2 runs (8 atoms, 144 k-points): 11 s (1 k-point for the optics, 15 empty bands) and 1.8 min (50 empty bands) on 4 vCPUs (AMD EPYC).", "Together these used 14 vCPU-minutes."]}}